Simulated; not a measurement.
{"material": "amorphous La₀.₇Ta₀.₃O₁.₈ on InP", "family": "amorphous insulators on silicon, germanium and other cubic channels", "design": {"channel": "InP", "host": "La", "guest": "Ta", "share": 0.3, "nitrogen": 0}, "what": "one periodic stack of amorphous La₀.₇Ta₀.₃O₁.₈ and InP(001), with two interfaces", "formula": "In48La32Ta14O95P40", "method": "A stack is periodic, with two abrupt interfaces on InP(001), and has no native oxide, interlayer, hydrogen or fixed charge. Both of the channel's faces end in In. The insulator has just enough extra anions to take the electrons of the faces' cut bonds. The insulator was melted and quenched between the faces by the learned potential PET-MAD, with every mass set to 25 u, under restraints that keep the channel whole, its back bonds free of anions, the anions apart and the film unpolarised. Then r²SCAN relaxed it for up to about eight steps at one k-point, with the channel's inner planes held, and lined up the two sides by the potentials at their atoms. The insulator's edges are medians over 6 cells of the glass alone, which PET-MAD quenched and r²SCAN relaxed. They are from PBE0 with 1/ε∞ of exact exchange, in one snapshot of PET-MAD's zero-point and 300 K vibrations. The channel's edges are HSE06's at r²SCAN's lattice, with the valence edge raised as spin–orbit coupling raises r²SCAN's. The code is our DFT code, but for the channel's lattice and spin–orbit shift and the glass's ε∞, which are VASP's.", "check_against_measurements": {"summary": "This method failed its check, against internal photoemission from one group on 12 channels and photoemission from seven groups on silicon. Between channels, a change in the insulator's conduction edge over the channel's valence edge was 0.68 eV off (root mean square), where 0.5 was allowed and predicting no change gives 0.70. A change of insulator was 0.69 eV off for electrons, against 0.64, and 0.87 for holes, against 0.92. Without silica, both were about twice as far off as predicting no change. Against internal photoemission, the conduction edges of insulators other than silica lay 0.5 eV too low on silicon, on average, and 0.5 eV too high on germanium. Barriers for holes were 0.7 eV too high on average, and Al₂O₃'s and HfO₂'s on silicon 0.9 to 2.3 eV too high. Nine of the alloy channels weren't compared, SiGe among them. The channel's gap, which the barrier for electrons subtracts, is unchecked, as are the density, the permittivity and the bonds.", "properties": {}}, "caveats": ["The potential feels no long-range field, and it sets where the ions near the interface end up, and so the interface's dipole. Melting eight pairs again in r²SCAN moved their mean barriers by up to 0.7 eV, and the standard errors leave that out.", "A stack has a gap if r²SCAN gives it over 0.3 eV at its one k-point. The others are averaged in, and the mean is unsound if they are the majority.", "By our own rule, a cell is partly crystallised if its cations' strongest Bragg peak is over half a perfect crystal's. Glassy ones have 0.15 to 0.4 of it, and some lie between.", "The hybrid's gaps of these glasses can miss those of real films by about 2 eV either way. Silica's is 9.9 eV against a measured 8.9 (Afanas'ev and Stesmans, 2000)."], "this_stack": {"electron_barrier_ev": 2.731, "hole_barrier_ev": 1.61, "r2scan_gap_at_one_k_point_ev": 1.74}, "mean_of_all_stacks": {"electron_barrier_ev": 2.581, "hole_barrier_ev": 1.76, "percent_with_a_gap": 100.0}, "partly_crystallised": false, "strongest_bragg_peak_of_the_cations": 0.431, "mean_atom_of_the_channel_faces": {"bonds_to_insulator_anions": 2.188, "bonds_to_insulator_cations": 0.062, "bonds_along_the_face": 0.0, "share_with_under_four_bonds": 0.0}, "largest_force_left_ev_angstrom": 0.512, "quench_ps": 13.8, "structure_from_learned_potential": {"lattice_angstrom": [[11.81, 0.0, 0.0], [0.0, 11.81, 0.0], [0.0, 0.0, 33.971]], "sites_fractional": [["In", 0.0243, 0.0393, 0.4343], ["In", 0.2455, 0.2572, 0.432], ["In", 0.9839, 0.4879, 0.4389], ["In", 0.2754, 0.7822, 0.4392], ["In", 0.4958, 0.9779, 0.4233], ["In", 0.7808, 0.2672, 0.4343], ["In", 0.4808, 0.4844, 0.4371], ["In", 0.7122, 0.6936, 0.4461], ["P", 0.1205, 0.3825, 0.3905], ["P", 0.3739, 0.126, 0.391], ["P", 0.1265, 0.8811, 0.3962], ["P", 0.3688, 0.6271, 0.3951], ["P", 0.6257, 0.3722, 0.3956], ["P", 0.8779, 0.1282, 0.3885], ["P", 0.636, 0.8504, 0.3915], ["P", 0.8676, 0.6218, 0.3964], ["In", 0.0031, 0.2541, 0.3462], ["In", 0.2483, 0.9995, 0.3475], ["In", 0.9976, 0.7503, 0.3508], ["In", 0.2492, 0.503, 0.3481], ["In", 0.5023, 0.2505, 0.3482], ["In", 0.7487, 0.9948, 0.3483], ["In", 0.4973, 0.7441, 0.3477], ["In", 0.749, 0.499, 0.3487], ["P", 0.125, 0.125, 0.3042], ["P", 0.375, 0.375, 0.3042], ["P", 0.125, 0.625, 0.3042], ["P", 0.375, 0.875, 0.3042], ["P", 0.625, 0.125, 0.3042], ["P", 0.875, 0.375, 0.3042], ["P", 0.625, 0.625, 0.3042], ["P", 0.875, 0.875, 0.3042], ["In", 0.0, 0.0, 0.2607], ["In", 0.25, 0.25, 0.2607], ["In", 0.0, 0.5, 0.2607], ["In", 0.25, 0.75, 0.2607], ["In", 0.5, 0.0, 0.2607], ["In", 0.75, 0.25, 0.2607], ["In", 0.5, 0.5, 0.2607], ["In", 0.75, 0.75, 0.2607], ["P", 0.125, 0.375, 0.2173], ["P", 0.375, 0.125, 0.2173], ["P", 0.125, 0.875, 0.2173], ["P", 0.375, 0.625, 0.2173], ["P", 0.625, 0.375, 0.2173], ["P", 0.875, 0.125, 0.2173], ["P", 0.625, 0.875, 0.2173], ["P", 0.875, 0.625, 0.2173], ["In", 0.0, 0.25, 0.1738], ["In", 0.25, 0.0, 0.1738], ["In", 0.0, 0.75, 0.1738], ["In", 0.25, 0.5, 0.1738], ["In", 0.5, 0.25, 0.1738], ["In", 0.75, 0.0, 0.1738], ["In", 0.5, 0.75, 0.1738], ["In", 0.75, 0.5, 0.1738], ["P", 0.125, 0.125, 0.1304], ["P", 0.375, 0.375, 0.1304], ["P", 0.125, 0.625, 0.1304], ["P", 0.375, 0.875, 0.1304], ["P", 0.625, 0.125, 0.1304], ["P", 0.875, 0.375, 0.1304], ["P", 0.625, 0.625, 0.1304], ["P", 0.875, 0.875, 0.1304], ["In", 0.9974, 0.0038, 0.085], ["In", 0.2479, 0.2506, 0.0866], ["In", 0.0064, 0.492, 0.0846], ["In", 0.2513, 0.7451, 0.0869], ["In", 0.5038, 0.9972, 0.0882], ["In", 0.7568, 0.2499, 0.0859], ["In", 0.4971, 0.5018, 0.0866], ["In", 0.748, 0.7567, 0.0868], ["P", 0.1235, 0.3592, 0.037], ["P", 0.3842, 0.1267, 0.0462], ["P", 0.1372, 0.8799, 0.0441], ["P", 0.364, 0.6145, 0.0398], ["P", 0.6355, 0.3849, 0.0444], ["P", 0.8767, 0.1301, 0.0374], ["P", 0.6252, 0.8831, 0.041], ["P", 0.8845, 0.6346, 0.0437], ["In", 0.027, 0.2093, 0.9872], ["In", 0.272, 0.9999, 0.0015], ["In", 0.9957, 0.7765, 0.0031], ["In", 0.2779, 0.4516, 0.995], ["In", 0.5167, 0.244, 0.0054], ["In", 0.7373, 0.0171, 0.9932], ["In", 0.4831, 0.7605, 0.0038], ["In", 0.7256, 0.5495, 0.0062], ["O", 0.834, 0.3477, 0.7078], ["La", 0.3832, 0.3236, 0.9074], ["O", 0.1278, 0.8396, 0.8611], ["O", 0.6286, 0.2191, 0.6999], ["La", 0.5119, 0.3255, 0.6377], ["O", 0.6073, 0.6563, 0.9755], ["La", 0.9828, 0.6971, 0.7438], ["O", 0.7189, 0.8339, 0.4955], ["O", 0.3318, 0.6746, 0.8382], ["La", 0.6465, 0.2308, 0.5474], ["O", 0.5764, 0.5954, 0.7533], ["La", 0.1288, 0.8951, 0.5591], ["O", 0.3945, 0.8903, 0.4629], ["O", 0.8999, 0.9834, 0.4743], ["O", 0.0171, 0.0695, 0.5545], ["O", 0.3683, 0.3603, 0.4633], ["La", 0.7044, 0.6451, 0.6381], ["O", 0.7088, 0.6692, 0.565], ["O", 0.0129, 0.7775, 0.9413], ["La", 0.6436, 0.4192, 0.7297], ["O", 0.631, 0.6504, 0.8791], ["La", 0.5077, 0.5532, 0.8208], ["O", 0.9364, 0.2966, 0.818], ["O", 0.8978, 0.5484, 0.6233], ["O", 0.2082, 0.7397, 0.4947], ["La", 0.0139, 0.3471, 0.7533], ["La", 0.4426, 0.9585, 0.5276], ["La", 0.5141, 0.5979, 0.545], ["O", 0.1252, 0.6749, 0.7007], ["Ta", 0.4672, 0.2016, 0.7302], ["O", 0.1503, 0.0919, 0.9691], ["O", 0.4349, 0.6084, 0.9252], ["Ta", 0.5922, 0.755, 0.7473], ["Ta", 0.8701, 0.8858, 0.6736], ["O", 0.1789, 0.5095, 0.6321], ["La", 0.6896, 0.8424, 0.8437], ["O", 0.5193, 0.3883, 0.5603], ["Ta", 0.3913, 0.7564, 0.6178], ["O", 0.099, 0.6454, 0.5618], ["O", 0.5081, 0.0791, 0.761], ["O", 0.7778, 0.0072, 0.7036], ["La", 0.0832, 0.3921, 0.8931], ["O", 0.4713, 0.1613, 0.5287], ["O", 0.1945, 0.236, 0.8788], ["O", 0.8768, 0.726, 0.6743], ["O", 0.5821, 0.596, 0.4726], ["La", 0.2927, 0.2455, 0.8145], ["O", 0.7223, 0.8266, 0.7718], ["O", 0.0615, 0.2846, 0.6334], ["Ta", 0.8079, 0.7435, 0.5309], ["Ta", 0.8964, 0.8912, 0.9267], ["La", 0.8583, 0.9877, 0.7696], ["O", 0.3903, 0.8859, 0.9731], ["O", 0.1004, 0.6241, 0.7952], ["O", 0.606, 0.1669, 0.6107], ["O", 0.1571, 0.3749, 0.7115], ["O", 0.8877, 0.4955, 0.7824], ["Ta", 0.1812, 0.6004, 0.5192], ["La", 0.5019, 0.9893, 0.919], ["O", 0.1523, 0.3979, 0.8093], ["La", 0.2138, 0.1766, 0.6829], ["O", 0.7343, 0.4988, 0.948], ["Ta", 0.1147, 0.9211, 0.8137], ["O", 0.2371, 0.0264, 0.8292], ["O", 0.8529, 0.6444, 0.4927], ["O", 0.3436, 0.4421, 0.8459], ["O", 0.7557, 0.17, 0.7635], ["La", 0.7399, 0.3132, 0.9301], ["O", 0.099, 0.5142, 0.4839], ["O", 0.9461, 0.2732, 0.9352], ["O", 0.6768, 0.4334, 0.8097], ["O", 0.6446, 0.7514, 0.6956], ["O", 0.2311, 0.7929, 0.6127], ["O", 0.8457, 0.2552, 0.5696], ["Ta", 0.8285, 0.4144, 0.8267], ["O", 0.0168, 0.0499, 0.8101], ["O", 0.356, 0.6873, 0.6689], ["O", 0.6331, 0.1589, 0.9679], ["O", 0.85, 0.799, 0.8842], ["O", 0.3536, 0.8878, 0.8884], ["O", 0.3743, 0.1195, 0.9275], ["O", 0.5451, 0.7481, 0.8093], ["La", 0.0515, 0.6675, 0.6317], ["O", 0.7603, 0.279, 0.8643], ["La", 0.2792, 0.7103, 0.9013], ["O", 0.9588, 0.8812, 0.7223], ["O", 0.5473, 0.9727, 0.8502], ["La", 0.9896, 0.2359, 0.5193], ["O", 0.9857, 0.0066, 0.9065], ["O", 0.6067, 0.0236, 0.4683], ["O", 0.8255, 0.1691, 0.6522], ["O", 0.9019, 0.3549, 0.4657], ["O", 0.3052, 0.3, 0.6142], ["O", 0.3184, 0.5283, 0.5327], ["O", 0.5702, 0.421, 0.9045], ["La", 0.3952, 0.8792, 0.8155], ["O", 0.8769, 0.8977, 0.9847], ["Ta", 0.5891, 0.5716, 0.9233], ["O", 0.9583, 0.1633, 0.7263], ["O", 0.3244, 0.5445, 0.7715], ["Ta", 0.1663, 0.3701, 0.6073], ["O", 0.1403, 0.3539, 0.553], ["O", 0.7749, 0.0274, 0.8329], ["O", 0.7688, 0.1752, 0.4882], ["O", 0.9187, 0.8222, 0.5571], ["Ta", 0.2286, 0.5426, 0.8161], ["O", 0.4592, 0.8885, 0.6342], ["O", 0.4261, 0.1539, 0.6763], ["La", 0.2891, 0.516, 0.7028], ["O", 0.3104, 0.2043, 0.7444], ["O", 0.4181, 0.7684, 0.5599], ["O", 0.508, 0.6335, 0.6126], ["O", 0.6722, 0.4498, 0.6529], ["O", 0.4539, 0.8332, 0.7432], ["O", 0.4531, 0.3852, 0.6987], ["O", 0.2709, 0.9925, 0.5409], ["La", 0.9077, 0.1382, 0.8603], ["La", 0.208, 0.0461, 0.9015], ["La", 0.3552, 0.3108, 0.5311], ["La", 0.2672, 0.8368, 0.7061], ["Ta", 0.7498, 0.0112, 0.4911], ["O", 0.5207, 0.3062, 0.7697], ["O", 0.8928, 0.4963, 0.8682], ["O", 0.7497, 0.908, 0.6345], ["Ta", 0.8069, 0.1852, 0.7086], ["O", 0.7449, 0.9649, 0.9302], ["O", 0.2077, 0.8583, 0.7748], ["O", 0.9758, 0.8244, 0.8016], ["O", 0.2145, 0.437, 0.9382], ["O", 0.4169, 0.3577, 0.9756], ["O", 0.1177, 0.1665, 0.4643], ["O", 0.1455, 0.5767, 0.8709], ["O", 0.45, 0.2176, 0.8511], ["O", 0.2082, 0.0003, 0.6874], ["La", 0.5968, 0.0256, 0.6573], ["La", 0.8538, 0.364, 0.6313], ["La", 0.6122, 0.1666, 0.8169], ["O", 0.7223, 0.0223, 0.5447], ["La", 0.8677, 0.052, 0.5949], ["La", 0.9892, 0.6823, 0.853], ["O", 0.9814, 0.9213, 0.6378]]}, "structure_after_r2scan": {"lattice_angstrom": [[11.81, 0.0, 0.0], [0.0, 11.81, 0.0], [0.0, 0.0, 33.971]], "sites_fractional": [["In", 0.0267, 0.0446, 0.4354], ["In", 0.2405, 0.2697, 0.4313], ["In", 0.9594, 0.5004, 0.4502], ["In", 0.2647, 0.7709, 0.4396], ["In", 0.4848, 0.9741, 0.4268], ["In", 0.7765, 0.2625, 0.4316], ["In", 0.4798, 0.488, 0.4376], ["In", 0.6971, 0.713, 0.4423], ["P", 0.1089, 0.394, 0.3923], ["P", 0.3714, 0.1284, 0.393], ["P", 0.1242, 0.8822, 0.3966], ["P", 0.3672, 0.626, 0.3942], ["P", 0.6232, 0.3743, 0.395], ["P", 0.8821, 0.1289, 0.3871], ["P", 0.6263, 0.8588, 0.3895], ["P", 0.8613, 0.6263, 0.399], ["In", 0.0076, 0.2587, 0.3467], ["In", 0.2488, 0.9998, 0.3487], ["In", 0.9962, 0.7501, 0.3521], ["In", 0.2456, 0.4992, 0.3486], ["In", 0.5006, 0.2494, 0.3489], ["In", 0.7505, 0.9976, 0.3481], ["In", 0.4939, 0.7418, 0.3471], ["In", 0.7495, 0.5, 0.3498], ["P", 0.125, 0.125, 0.3042], ["P", 0.375, 0.375, 0.3042], ["P", 0.125, 0.625, 0.3042], ["P", 0.375, 0.875, 0.3042], ["P", 0.625, 0.125, 0.3042], ["P", 0.875, 0.375, 0.3042], ["P", 0.625, 0.625, 0.3042], ["P", 0.875, 0.875, 0.3042], ["In", 0.0, 0.0, 0.2607], ["In", 0.25, 0.25, 0.2607], ["In", 0.0, 0.5, 0.2607], ["In", 0.25, 0.75, 0.2607], ["In", 0.5, 0.0, 0.2607], ["In", 0.75, 0.25, 0.2607], ["In", 0.5, 0.5, 0.2607], ["In", 0.75, 0.75, 0.2607], ["P", 0.125, 0.375, 0.2173], ["P", 0.375, 0.125, 0.2173], ["P", 0.125, 0.875, 0.2173], ["P", 0.375, 0.625, 0.2173], ["P", 0.625, 0.375, 0.2173], ["P", 0.875, 0.125, 0.2173], ["P", 0.625, 0.875, 0.2173], ["P", 0.875, 0.625, 0.2173], ["In", 0.0, 0.25, 0.1738], ["In", 0.25, 0.0, 0.1738], ["In", 0.0, 0.75, 0.1738], ["In", 0.25, 0.5, 0.1738], ["In", 0.5, 0.25, 0.1738], ["In", 0.75, 0.0, 0.1738], ["In", 0.5, 0.75, 0.1738], ["In", 0.75, 0.5, 0.1738], ["P", 0.125, 0.125, 0.1304], ["P", 0.375, 0.375, 0.1304], ["P", 0.125, 0.625, 0.1304], ["P", 0.375, 0.875, 0.1304], ["P", 0.625, 0.125, 0.1304], ["P", 0.875, 0.375, 0.1304], ["P", 0.625, 0.625, 0.1304], ["P", 0.875, 0.875, 0.1304], ["In", 0.0003, 0.0008, 0.084], ["In", 0.2461, 0.2523, 0.0859], ["In", 0.0061, 0.4914, 0.0841], ["In", 0.2474, 0.7487, 0.0861], ["In", 0.5044, 0.9956, 0.0878], ["In", 0.757, 0.2482, 0.0856], ["In", 0.4959, 0.5013, 0.0865], ["In", 0.7507, 0.7548, 0.0863], ["P", 0.1206, 0.3583, 0.0357], ["P", 0.3846, 0.1283, 0.047], ["P", 0.1474, 0.8909, 0.0417], ["P", 0.3573, 0.6096, 0.0407], ["P", 0.6364, 0.3863, 0.045], ["P", 0.871, 0.1217, 0.0373], ["P", 0.6251, 0.8787, 0.0413], ["P", 0.8866, 0.6342, 0.0425], ["In", 0.0183, 0.2047, 0.988], ["In", 0.2842, 0.0217, 0.9934], ["In", 0.0032, 0.781, 0.0041], ["In", 0.2774, 0.4498, 0.9925], ["In", 0.519, 0.2435, 0.0064], ["In", 0.7355, 0.0068, 0.9907], ["In", 0.4772, 0.756, 0.0066], ["In", 0.7215, 0.5535, 0.0061], ["O", 0.8443, 0.3702, 0.7125], ["La", 0.3742, 0.3106, 0.9073], ["O", 0.1152, 0.8161, 0.8557], ["O", 0.6524, 0.239, 0.6991], ["La", 0.5252, 0.3348, 0.6349], ["O", 0.5964, 0.6528, 0.9769], ["La", 0.0076, 0.7192, 0.7374], ["O", 0.7628, 0.814, 0.4926], ["O", 0.3158, 0.6587, 0.8419], ["La", 0.6593, 0.2397, 0.5432], ["O", 0.5676, 0.5893, 0.7524], ["La", 0.1284, 0.9435, 0.5729], ["O", 0.3755, 0.8867, 0.4635], ["O", 0.9018, 0.9944, 0.4745], ["O", 0.017, 0.0972, 0.5561], ["O", 0.3716, 0.3603, 0.4619], ["La", 0.7175, 0.6635, 0.6388], ["O", 0.731, 0.6649, 0.5626], ["O", 0.0242, 0.7749, 0.942], ["La", 0.6489, 0.4268, 0.7267], ["O", 0.6073, 0.6448, 0.8824], ["La", 0.5022, 0.5295, 0.8191], ["O", 0.9366, 0.2982, 0.8255], ["O", 0.9066, 0.5655, 0.6257], ["O", 0.1953, 0.6933, 0.4886], ["La", 0.016, 0.3832, 0.7598], ["La", 0.4376, 0.9607, 0.5279], ["La", 0.5266, 0.6029, 0.545], ["O", 0.1455, 0.6977, 0.6945], ["Ta", 0.4541, 0.223, 0.7263], ["O", 0.1337, 0.086, 0.9682], ["O", 0.4116, 0.5992, 0.932], ["Ta", 0.5803, 0.7499, 0.7488], ["Ta", 0.8872, 0.9142, 0.6713], ["O", 0.2027, 0.5259, 0.6354], ["La", 0.677, 0.8266, 0.8455], ["O", 0.5347, 0.3912, 0.5583], ["Ta", 0.4067, 0.7665, 0.6188], ["O", 0.1154, 0.5929, 0.564], ["O", 0.5194, 0.1005, 0.7527], ["O", 0.7902, 0.0293, 0.7031], ["La", 0.0724, 0.3751, 0.8925], ["O", 0.4869, 0.1591, 0.5285], ["O", 0.1887, 0.2192, 0.8788], ["O", 0.8953, 0.755, 0.6707], ["O", 0.5827, 0.6042, 0.4713], ["La", 0.2831, 0.2225, 0.8147], ["O", 0.7051, 0.8256, 0.7742], ["O", 0.0787, 0.3086, 0.6297], ["Ta", 0.8452, 0.7218, 0.5303], ["Ta", 0.8953, 0.8731, 0.9254], ["La", 0.8365, 0.9795, 0.7697], ["O", 0.3963, 0.884, 0.976], ["O", 0.1002, 0.5945, 0.7877], ["O", 0.6387, 0.1809, 0.61], ["O", 0.1501, 0.4011, 0.7138], ["O", 0.8795, 0.5121, 0.7978], ["Ta", 0.1863, 0.5599, 0.5176], ["La", 0.4877, 0.9722, 0.9203], ["O", 0.1536, 0.3793, 0.8112], ["La", 0.1645, 0.1894, 0.6876], ["O", 0.7125, 0.4916, 0.9497], ["Ta", 0.0977, 0.9069, 0.8109], ["O", 0.2244, 0.0083, 0.8268], ["O", 0.898, 0.6104, 0.4978], ["O", 0.3388, 0.4272, 0.8473], ["O", 0.7761, 0.1798, 0.7656], ["La", 0.7343, 0.3094, 0.932], ["O", 0.1011, 0.4632, 0.4846], ["O", 0.9367, 0.2648, 0.9359], ["O", 0.6711, 0.4125, 0.8108], ["O", 0.6455, 0.7487, 0.6985], ["O", 0.245, 0.8034, 0.6134], ["O", 0.8533, 0.2792, 0.5674], ["Ta", 0.8182, 0.4033, 0.8342], ["O", 0.9971, 0.0345, 0.8109], ["O", 0.3738, 0.6985, 0.6692], ["O", 0.6309, 0.1545, 0.9678], ["O", 0.8479, 0.7779, 0.8842], ["O", 0.3217, 0.872, 0.8943], ["O", 0.3524, 0.098, 0.9362], ["O", 0.5343, 0.7286, 0.8096], ["La", 0.0668, 0.6773, 0.6267], ["O", 0.7462, 0.2666, 0.8662], ["La", 0.2472, 0.692, 0.9048], ["O", 0.9685, 0.9071, 0.7212], ["O", 0.5216, 0.9303, 0.856], ["La", 0.0076, 0.2628, 0.5195], ["O", 0.9778, 0.9923, 0.904], ["O", 0.5981, 0.9707, 0.4744], ["O", 0.8583, 0.1931, 0.6553], ["O", 0.8843, 0.3502, 0.4681], ["O", 0.3225, 0.323, 0.6098], ["O", 0.3392, 0.5221, 0.5276], ["O", 0.5533, 0.4146, 0.9043], ["La", 0.3751, 0.8459, 0.8207], ["O", 0.8716, 0.8824, 0.9834], ["Ta", 0.5661, 0.5633, 0.9258], ["O", 0.9854, 0.1946, 0.7261], ["O", 0.3293, 0.5354, 0.7747], ["Ta", 0.1857, 0.3957, 0.605], ["O", 0.1669, 0.3685, 0.5498], ["O", 0.7491, 0.0218, 0.832], ["O", 0.7308, 0.1591, 0.4794], ["O", 0.9555, 0.7952, 0.5593], ["Ta", 0.2261, 0.5284, 0.8171], ["O", 0.471, 0.8988, 0.6364], ["O", 0.4481, 0.1696, 0.6724], ["La", 0.2946, 0.529, 0.7035], ["O", 0.301, 0.2079, 0.7419], ["O", 0.4327, 0.7779, 0.56], ["O", 0.5239, 0.6447, 0.6117], ["O", 0.6828, 0.4677, 0.6533], ["O", 0.4435, 0.8317, 0.7459], ["O", 0.4544, 0.387, 0.6973], ["O", 0.2703, 0.0187, 0.5445], ["La", 0.8881, 0.123, 0.8601], ["La", 0.1877, 0.0283, 0.9004], ["La", 0.3684, 0.3074, 0.5313], ["La", 0.2776, 0.8574, 0.701], ["Ta", 0.7493, 0.0007, 0.4909], ["O", 0.5076, 0.3198, 0.7695], ["O", 0.872, 0.4791, 0.8784], ["O", 0.7602, 0.9297, 0.6353], ["Ta", 0.8267, 0.2059, 0.7116], ["O", 0.7442, 0.951, 0.9288], ["O", 0.1784, 0.8455, 0.7681], ["O", 0.9589, 0.8115, 0.798], ["O", 0.2076, 0.4306, 0.9366], ["O", 0.4133, 0.3495, 0.9753], ["O", 0.118, 0.1739, 0.4638], ["O", 0.125, 0.5603, 0.8677], ["O", 0.4426, 0.1965, 0.8518], ["O", 0.2126, 0.0193, 0.6789], ["La", 0.6063, 0.0463, 0.662], ["La", 0.8611, 0.3839, 0.6318], ["La", 0.6066, 0.186, 0.8116], ["O", 0.7338, 0.0231, 0.5437], ["La", 0.8601, 0.0878, 0.5961], ["La", 0.9678, 0.6553, 0.8442], ["O", 0.9931, 0.9631, 0.6347]]}, "definitions": "The barrier for holes is the channel's valence edge less the insulator's, and that for electrons is the insulator's conduction edge less the channel's. By our own rule, the glass's valence edge passes over one filled level for every 20 anions, which in oxides usually puts it 0.2 to 0.7 eV under the highest, and with nitrogen can put it further. Its conduction edge passes over up to as many empty levels that are spread over fewer than ten atoms.", "run_times": ["r²SCAN and HSE06 on the channel's crystal in our DFT code (8 atoms): 28 s on 16 vCPUs (AMD EPYC).", "melt, quench and vibrations of the glass with PET-MAD, 6 runs (95 atoms): 2,157 to 3,503 s each on 4 vCPUs (AMD EPYC).", "r²SCAN relaxation of the glass in our DFT code, 6 runs (95 atoms): 153 to 1,189 s each on 16 vCPUs (AMD EPYC, Intel Xeon).", "levels of the glass in our DFT code, once with HSE06 and twice with dielectric-dependent PBE0, 6 runs (95 atoms): 379 to 467 s each on 16 vCPUs (AMD EPYC, Intel Xeon).", "melt and quench of the insulator on the channel with PET-MAD, 10 runs (229 atoms): 446 to 1,951 s each on 16 vCPUs (AMD EPYC, Intel Xeon).", "r²SCAN relaxation of the stack in our DFT code, 10 runs (229 atoms): 305 to 992 s each on 16 vCPUs (AMD EPYC, Intel Xeon)."]}